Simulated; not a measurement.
{"formula": "C4H3N3O4", "space_group": "P2_1/c", "property": "orbital make-up of the electronic states", "method": {"name": "r²SCAN+rVV10, with Löwdin's projections of the states", "program": "our DFT code", "known_error": "In our tests on 61 crystals, our DFT code and VASP agreed within 0.05 eV on a centre and 1 point on a share nine times in ten, but another choice of orbitals often changes a share by 10 to 60% of itself, and typically moves a centre by 0.1 eV, or by 0.3 for an early metal's d and 0.7 for a metal's p."}, "notes": ["Our DFT code projects the states on free atoms' orbitals, made orthogonal by Löwdin's method, and our own script averages over energy, so counts and shares are approximate.", "A shell's centre is the mean energy of the middle 80% of its filled states, over all its element's atoms, and its marks are the means around their 10% and 90% points. Its count includes its share of the bonds, so a formally empty shell has one too.", "Energies are from the valence-band top, and states are counted down to −12 eV. A shell may have gaps between its marks, so its centre is a mean and needn't be a level. Weight in a distant band can pull a mark far out, and the centre too.", "The shares of the highest filled and the lowest empty state are means over any states that are degenerate with them. Those within 0.3 eV can differ, since a flatter band nearby can outweigh that state.", "The rest of the states lies in shells that aren't named, such as most elements' outer s, or in no orbital, as between the atoms.", "The remaining notes are on the crystal's structure and ground state.", "In a crystal of molecules, the gap in r²SCAN+rVV10 was typically 35 to 45% narrower than by G₀W₀ in our tests."], "caution": "Some of these results are doubtful; see the notes after them.", "structure": {"cell": {"a": 5.792, "b": 9.402, "c": 10.56, "beta": 110.13}, "sites": [["C", "4e", -0.0045, 0.0245, 0.19], ["C", "4e", 0.2338, 0.1022, 0.4217], ["C", "4e", 0.3674, 0.1549, 0.2314], ["C", "4e", 0.407, 0.1644, 0.3665], ["H", "4e", 0.0841, 0.0129, 0.6377], ["H", "4e", 0.1555, 0.0774, 0.0476], ["H", "4e", 0.4941, 0.2007, 0.1877], ["O", "4e", 0.1796, 0.0404, 0.8875], ["O", "4e", 0.2476, 0.1003, 0.5404], ["O", "4e", 0.2456, 0.707, 0.6077], ["O", "4e", 0.3107, 0.7227, 0.9277], ["N", "4e", 0.0339, 0.0394, 0.3243], ["N", "4e", 0.1714, 0.0886, 0.1477], ["N", "4e", 0.3713, 0.7315, 0.0513]], "relaxed_in": "r²SCAN+rVV10", "starting_structure": "a measured one from the Crystallography Open Database"}, "values": {"filled_shells": {"C 2p": {"electrons_per_atom": 2.2, "centre_eV": -5.94, "lower_mark_eV": -10.5, "upper_mark_eV": -1.3}, "H 1s": {"electrons_per_atom": 0.5, "centre_eV": -7.23, "lower_mark_eV": -11.2, "upper_mark_eV": -4.3}, "O 2p": {"electrons_per_atom": 4.5, "centre_eV": -2.94, "lower_mark_eV": -7.5, "upper_mark_eV": -0.5}, "N 2p": {"electrons_per_atom": 3.1, "centre_eV": -6.27, "lower_mark_eV": -10.8, "upper_mark_eV": -1.0}}, "shares_within_0.3_eV_of_the_valence_band_top_percent": {"O 2p": 44, "C 2p": 34, "N 2p": 20, "the rest": 1}, "shares_within_0.3_eV_of_the_conduction_band_bottom_percent": {"O 2p": 42, "N 2p": 30, "C 2p": 25, "the rest": 3}, "shares_of_the_highest_filled_state_percent": {"C 2p": 40, "O 2p": 39, "N 2p": 19, "the rest": 1}, "shares_of_the_lowest_empty_state_percent": {"O 2p": 41, "N 2p": 30, "C 2p": 26, "the rest": 3}}, "ground_state": {"method": "r²SCAN+rVV10", "program": "our DFT code", "energy_above_hull_meV_per_atom": 334, "magnetic_order": "none"}, "notes_on_the_results": {"notes": ["What a shell has below the lowest energy that is counted, as in the 2s bands of N, O and F, is left out, so its count can be short. That limit may run through a band here, so the marks and centres of C 2p, H 1s and N 2p may depend on it.", "The remaining notes are on the crystal's structure and ground state.", "Its volume ends 6% smaller than in the measured structure from which it began. The calculation leaves out thermal and zero-point expansion."]}, "run_times": {"this_property": ["Our DFT code, r²SCAN+rVV10 single point with density of states (56 atoms, 45 k-points, 360-point k-mesh for the density of states): 59 s on 16 vCPUs (AMD EPYC)."]}}